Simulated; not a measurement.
{"formula": "ZrVNi", "space_group": "Imma", "property": "relaxed structure and formation energy", "method": {"name": "r²SCAN", "program": "dft", "known_error": "On magnetic metals in our tests, it missed measured formation enthalpies by 0.08 eV per atom and volumes by 2% on average. Its competing phases and elements may have used any of our builds. Put on one zero, their energies agreed within 0.13 meV per atom in nine of ten, but about one magnetic run in fifty ended in another state."}, "notes": ["A learned potential took the relaxation's first steps, and DFT finished it. No distortion of lower symmetry was looked for, except any that an order of spins or orbitals brings, so the crystal may be unstable against one.", "The hull is built from a list of measured and predicted phases of these elements, in the same method. Most of those were relaxed by a learned potential and then loosely by DFT, which in a few left the potential's cell as it was.", "In our tests the cohesive energies of 22 transition metals missed by 0.4 eV per atom on average, and a compound carries its elements' errors in proportion.", "The states at the Fermi level are averaged over about 0.1 eV.", "The formation energy is relative to ω-Zr (lower in r²SCAN than its usual form), bcc V and ferromagnetic fcc Ni.", "r²SCAN can give a metal moments that are too large, or that the real one lacks, and can choose the wrong order."], "caution": "Some of these results are doubtful; see the notes after them.", "values": {"formation_energy_eV_per_atom": -0.205, "energy_above_hull_meV_per_atom": 99, "cohesive_energy_eV_per_atom": 5.21, "band_gap_eV": 0.0, "states_at_fermi_level_per_eV_per_atom": 1.21, "unenhanced_sommerfeld_coefficient_mJ_per_K2_per_mol_of_atoms": 2.86, "density_g_per_cm3": 7.28, "volume_Å3_per_atom": 15.28, "magnetic_order": "ferrimagnetic", "kind_of_order_is_decided_in_this_method": false, "net_moment_μB_per_formula_unit": 0.48, "dimensions_of_bonding": 3, "is_polar": false, "nearest_neighbours_Å": {"V–V": 2.43, "V–Ni": 2.55, "Zr–Ni": 2.89}, "neighbours": {"Zr": "6 Ni (4 at 2.89 and 2 at 3.06 Å), 6 V (2 at 2.98 and 4 at 3.00 Å) and 4 Zr (2 at 3.08 and 2 at 3.13 Å)", "V": "2 V at 2.43 Å, 4 Ni at 2.55 Å and 6 Zr (2 at 2.98 and 4 at 3.00 Å) [icosahedron]", "Ni": "4 V at 2.55 Å, 2 Ni at 2.58 Å and 6 Zr (4 at 2.89 and 2 at 3.06 Å) [icosahedron]"}, "lowest_mixture_of_other_formulas": [{"formula": "ZrNi", "space_group": "Cmcm", "share_of_atoms": 0.667, "formation_energy_eV_per_atom": -0.456, "structure_is_from": "the Materials Project"}, {"formula": "V", "share_of_atoms": 0.333}], "energy_above_that_mixture_meV_per_atom": 99}, "structure": {"cell": {"a": 4.852, "b": 5.155, "c": 7.328}, "sites": [["Zr", "4e", 0, 0.25, 0.6209], ["V", "4c", 0.25, 0.25, 0.25], ["Ni", "4a", 0, 0, 0]], "relaxed_in": "r²SCAN", "before_relaxation": {"source": "a calculated one from the Alexandria database", "space_group": "Imma", "cell": {"a": 4.887, "b": 5.144, "c": 7.369}, "sites": [["Zr", "4e", 0, 0.25, 0.6217], ["V", "4c", 0.25, 0.25, 0.25], ["Ni", "4a", 0, 0, 0]]}}, "notes_on_the_results": {"notes": ["Another structure of this formula, one from the Materials Project in space group Amm2, lies 22 meV per atom below the crystal. That structure has a formation energy of −0.226 eV per atom and 15.2 Å³ per atom, and is listed with 12 atoms in its primitive cell. On its own mesh of k-points, that structure's gap is zero in r²SCAN.", "The magnetic order is undecided, since the lowest states are too close to rank with confidence.", "In its magnetic order, a distortion shifts atoms by up to 0.02 Å, which is averaged out in the structure that is given."]}, "run_times": {"relaxation_and_ground_state": ["The learned potential PET-OMat, first guess at the structure, which DFT may not use (6 atoms): 9 s on 4 vCPUs (AMD EPYC).", "r²SCAN single point, 9 runs (6 atoms): from 15 s (5×5×5 k-mesh, spin-polarised) to 83 s (8×8×8 k-mesh, spin-polarised, light settings) on 4 vCPUs (Intel Xeon), summing to 5.4 min.", "r²SCAN single point, 9 runs (spin-polarised): from 14 s (6 atoms, 8×8×8 k-mesh, light settings) to 2.1 min (12 atoms, 512 k-points) on 16 vCPUs (Intel Xeon), summing to 7.0 min.", "r²SCAN relaxation, 6 runs (spin-polarised): from 14 s (6 atoms, 432 k-points, 6 steps) to 69 s (12 atoms, 216 k-points, 9 steps) on 16 vCPUs, summing to 4.2 min.", "r²SCAN single point, 2 runs (12 atoms, 256 k-points, spin-polarised, light settings): 1.7 to 4.1 min each on 16 vCPUs (Intel Xeon).", "r²SCAN single point with band energies (12 atoms, 512 k-points, bands at 220 k-points, spin-polarised): 76 s on 16 vCPUs (Intel Xeon).", "Together these used 5.2 vCPU-hours."]}}